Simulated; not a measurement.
{"formula": "Os2B3", "space_group": "P6_3/mmc", "property": "Mössbauer parameters", "of": {"nucleus": "189Os"}, "method": {"name": "r²SCAN", "program": "dft", "known_error": "These runs use's own PAW data, which differ from the ground state's."}, "notes": ["The parameters are for atoms at rest. Velocities are for the γ ray of 36.2 keV. The coupling is eQVzz, for the ground level's tabulated quadrupole moment Q of +860 mb (Stone, IAEA, INDC(NDS)-0833, 2021).", "The isomer shift is against a source of ¹⁸⁹Ir, from the density at the nucleus by a straight line that is fitted to the measured shifts of 5 sites. So few sites, none of them in an alloy, make the known error itself unsure, and three of them are complex ions, which we calculated in salts of our own choice. We haven't compared this nucleus's calculated couplings with measured ones.", "Spin–orbit coupling is left out, which can move the gradients at and beside Os. In our tests it moved some heavy elements' by next to nothing, and Bi's in Bi₂Se₃ by over half."], "values": {"sites": {"Os": {"isomer_shift_mm_per_s": 0.34, "quadrupole_coupling_mm_per_s": -11.21, "Vzz_1e21_V_per_m2": -15.7, "asymmetry": 0, "Vzz_axis": "along c (towards a neighbouring B)"}}}, "structure": {"cell": {"a": 2.928, "c": 12.87}, "sites": [["Os", "4f", "1/3", "2/3", 0.6399], ["B", "2c", "1/3", "2/3", 0.25], ["B", "4f", "1/3", "2/3", 0.031]], "relaxed_in": "r²SCAN", "starting_structure": "a calculated one from the Materials Project"}, "ground_state": {"method": "r²SCAN", "program": "dft", "energy_above_hull_meV_per_atom": 0, "magnetic_order": "none"}, "notes_on_the_results": {"notes": ["By Löwdin's projections in the DFT code, Os's d orbitals hold 6.80 electrons, and dxy + dx²−y² − (dxz + dyz)/2 − dz² is +0.25, with z along the axis of Vzz. These counts move charge from anions to cations, so they compare only between sites with like neighbours, and to about 0.03 electron. A positive imbalance makes Vzz more positive, but uneven p orbitals, which aren't counted, often outweigh it."]}, "run_times": {"this_property": ["r²SCAN single point with electric field gradients (10 atoms, 5,488 k-points): 66 s on 4 vCPUs (Intel Xeon).", "r²SCAN single point with electric field gradients on a coarser k-mesh as a check (10 atoms, 2,420 k-points): 16 s on 4 vCPUs (Intel Xeon).", "r²SCAN single point (10 atoms, 1,156 k-points): 9 s on 4 vCPUs (AMD EPYC).", "Together these used 6.1 vCPU-minutes."]}}